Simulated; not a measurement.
{"formula": "YMg2MnH8", "space_group": "P-3m1", "property": "electric field gradients and quadrupole couplings", "method": {"name": "r²SCAN", "program": "dft", "known_error": "In our tests on 74 crystals, 83 quadrupole couplings of various elements lay typically 10% from the measured ones, and within 25% four times in five, though small ones can be far off."}, "notes": ["The gradients are for atoms at rest. Vzz is the tensor's principal value of largest size. A coupling is the size of eQVzz/h, for the isotope's tabulated quadrupole moment Q (Stone, IAEA, INDC(NDS)-0833, 2021). A site's number counts its element's sites in the structure's order.", "Our tests had no ²H.", "The remaining notes are on the crystal's structure and ground state.", "The gap in r²SCAN is typically 20 to 30% too narrow, by our tests."], "values": {"sites": {"Y": {"Vzz_1e21_V_per_m2": -16.9, "asymmetry": 0.0}, "Mg": {"Vzz_1e21_V_per_m2": 0.46, "asymmetry": 0.0, "isotope": "25Mg", "quadrupole_coupling_size_MHz": 2.19, "highest_NQR_line_MHz": 0.658}, "Mn": {"Vzz_1e21_V_per_m2": 1.3, "asymmetry": 0.0, "Vzz_axis": "along c", "isotope": "55Mn", "quadrupole_coupling_size_MHz": 10.4, "highest_NQR_line_MHz": 3.11}, "H1": {"Vzz_1e21_V_per_m2": 0.155, "asymmetry": 0.0, "isotope": "2H", "quadrupole_coupling_size_MHz": 0.011, "highest_NQR_line_MHz": 0.008}, "H2": {"Vzz_1e21_V_per_m2": 0.78, "asymmetry": 0.36, "isotope": "2H", "quadrupole_coupling_size_MHz": 0.054, "highest_NQR_line_MHz": 0.045}}}, "structure": {"cell": {"a": 4.477, "c": 5.85}, "sites": [["Y", "1a", 0, 0, 0], ["Mg", "2d", "1/3", "2/3", 0.3795], ["Mn", "1b", 0, 0, 0.5], ["H", "2d", "1/3", "2/3", 0.044], ["H", "6i", 0.1647, 0.8353, 0.6675]], "relaxed_in": "r²SCAN", "starting_structure": "a calculated one from the Alexandria database"}, "ground_state": {"method": "r²SCAN", "program": "dft", "energy_above_hull_meV_per_atom": 17, "magnetic_order": "none"}, "notes_on_the_results": {"notes": ["By Löwdin's projections, Mn's d orbitals hold 6.50 electrons, and dxy + dx²−y² − (dxz + dyz)/2 − dz² is +0.22, with z along the axis of Vzz. These counts move charge from anions to cations, so they compare only between sites with like neighbours, and to about 0.03 electron. A positive imbalance makes Vzz more positive, but uneven p orbitals, which aren't counted, often outweigh it."]}, "run_times": {"this_property": ["r²SCAN single point with electric field gradients (12 atoms, 525 k-points): 15 s on 4 vCPUs (Intel Xeon).", "r²SCAN single point (12 atoms, 525 k-points): 13 s on 4 vCPUs (Intel Xeon).", "Together these used 1.9 vCPU-minutes."]}}